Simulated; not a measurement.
{"formula": "ScCo2NiC", "space_group": "P4/mmm", "property": "orbital make-up of the electronic states", "method": {"name": "r²SCAN, with Löwdin's projections of the states", "program": "our DFT code", "known_error": "In our tests on 61 crystals, our DFT code and VASP agreed within 0.05 eV on a centre and 1 point on a share nine times in ten, but another choice of orbitals often changes a share by 10 to 60% of itself, and typically moves a centre by 0.1 eV, or by 0.3 for an early metal's d and 0.7 for a metal's p."}, "notes": ["Our DFT code projects the states on free atoms' orbitals, made orthogonal by Löwdin's method, and our own script averages over energy, so counts and shares are approximate.", "A shell's centre is the mean energy of the middle 80% of its filled states, over all its element's atoms, and its marks are the means around their 10% and 90% points. Its count includes its share of the bonds, so a formally empty shell has one too.", "Energies are from the Fermi level, and states are counted down to −12 eV, or −17 for Sc 3d and C 2p. A shell may have gaps between its marks, so its centre is a mean and needn't be a level. Weight in a distant band can pull a mark far out, and the centre too.", "Densities of states are of both spins, and are converged to about 5%, except beside narrow peaks and in dips. Those at the Fermi level are averaged over about 0.1 eV, so beside a steep edge they take in its tail.", "The rest of the states lies in shells that aren't named, such as most elements' outer s, or in no orbital, as between the atoms. Most metals' empty p shells aren't projected on, so their neighbours' counts and shares take in part of that weight.", "The d shell of Sc is wide enough to take in part of the neighbours' states, so its weight in the filled states and at the Fermi level can be too high.", "The remaining notes are on the crystal's structure and ground state.", "r²SCAN puts the magnetic metals Cr, Fe and Co too low in energy beside many of their compounds, so one that has been made can seem unstable, most of all where that element is among its competing phases.", "r²SCAN can give a metal moments that are too large, or that the real one lacks, and can choose the wrong order."], "structure": {"cell": {"a": 3.868, "c": 3.817}, "sites": [["Sc", "1a", 0, 0, 0], ["Co", "2e", 0, 0.5, 0.5], ["Ni", "1c", 0.5, 0.5, 0], ["C", "1d", 0.5, 0.5, 0.5]], "relaxed_in": "r²SCAN", "starting_structure": "a calculated one from the Alexandria database"}, "values": {"filled_shells": {"Sc 3d": {"electrons_per_atom": 1.9, "centre_eV": -2.7, "lower_mark_eV": -5.3, "upper_mark_eV": -0.9}, "Co 3d": {"electrons_per_atom": 7.7, "centre_eV": -2.63, "lower_mark_eV": -4.8, "upper_mark_eV": -1.0}, "Ni 3d": {"electrons_per_atom": 8.7, "centre_eV": -2.63, "lower_mark_eV": -4.6, "upper_mark_eV": -1.2}, "C 2p": {"electrons_per_atom": 3.7, "centre_eV": -5.43, "lower_mark_eV": -7.1, "upper_mark_eV": -1.6}}, "states_at_the_fermi_level_per_eV_per_atom": 0.33, "mean_states_per_eV_per_atom_in_ranges_from_the_fermi_level": {"−1.5 to 0 eV": 0.77, "−0.3 to 0 eV": 0.35, "0 to 0.3 eV": 0.43, "0 to 1.5 eV": 0.62}, "shares_at_the_fermi_level_percent": {"Co 3d": 57, "Ni 3d": 17, "Sc 3d": 9, "C 2p": 8, "the rest": 9}, "states_at_the_fermi_level_per_eV_per_atom_of_its_element": {"Sc 3d": 0.16, "Co 3d": 0.48, "Ni 3d": 0.28, "C 2p": 0.13}}, "ground_state": {"method": "r²SCAN", "program": "our DFT code", "energy_above_hull_meV_per_atom": 103, "magnetic_order": "ferromagnetic"}, "notes_on_the_results": {"notes": ["Within 1.5 eV of the Fermi level the density of states, per eV and atom and averaged over about 0.1 eV, is highest (1.61) at −1.10 eV. Within 1.5 eV of the Fermi level it is lowest (0.29) at +0.70 eV."]}, "run_times": {"this_property": ["Our DFT code, r²SCAN single point with density of states (5 atoms, 9×9×9 k-mesh, 17×17×17 k-mesh for the density of states, spin-polarised): 19 s on 16 vCPUs (AMD EPYC)."]}}